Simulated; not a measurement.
{"formula": "Ta2VSb", "space_group": "Ama2", "property": "relaxed structure and formation energy", "method": {"name": "r²SCAN", "program": "dft", "known_error": "On compounds other than oxides and halides in our tests, it missed measured formation enthalpies by 0.06 eV per atom and volumes by 1.6% on average. Its competing phases and elements may have used any of our builds. Put on one zero, their energies agreed within 0.13 meV per atom in nine of ten, but about one magnetic run in fifty ended in another state."}, "notes": ["A learned potential took the relaxation's first steps, and DFT finished it. No distortion of lower symmetry was looked for, except any that an order of spins or orbitals brings, so the crystal may be unstable against one.", "The values with spin–orbit coupling rest on a further run, with no atom moved. All the others leave it out.", "The hull is built from a list of measured and predicted phases of these elements, in the same method. Most of those were relaxed by a learned potential and then loosely by DFT, which in a few left the potential's cell as it was.", "In our tests the cohesive energies of 22 transition metals missed by 0.4 eV per atom on average, and a compound carries its elements' errors in proportion.", "The states at the Fermi level are averaged over about 0.1 eV.", "A label such as Ta1 counts that element's sites, in the structure's order.", "The formation energy is relative to bcc Ta, bcc V and rhombohedral Sb.", "Our list of phases has no other structure of this formula, so none was compared."], "structure": {"cell": {"a": 5.217, "b": 7.247, "c": 7.291}, "sites": [["Ta", "4a", 0, 0, 0], ["Ta", "4b", 0.25, 0.1233, 0.3671], ["V", "4b", 0.25, 0.3702, 0.1167], ["Sb", "4b", 0.25, 0.2397, 0.7439]], "relaxed_in": "r²SCAN", "before_relaxation": {"source": "a calculated one from the Open Quantum Materials Database", "space_group": "Ama2", "cell": {"a": 5.253, "b": 7.283, "c": 7.31}, "sites": [["Ta", "4a", 0, 0, 0], ["Ta", "4b", 0.25, 0.1231, 0.3664], ["V", "4b", 0.25, 0.3709, 0.1177], ["Sb", "4b", 0.25, 0.2394, 0.7441]]}}, "values": {"formation_energy_eV_per_atom": -0.168, "energy_above_hull_meV_per_atom": 34, "cohesive_energy_eV_per_atom": 5.95, "band_gap_eV": 0.0, "states_at_fermi_level_per_eV_per_atom": 0.36, "unenhanced_sommerfeld_coefficient_mJ_per_K2_per_mol_of_atoms": 0.84, "density_g_per_cm3": 12.88, "volume_Å3_per_atom": 17.23, "magnetic_order": "none", "formation_energy_with_spin_orbit_eV_per_atom": -0.171, "band_gap_with_spin_orbit_eV": 0.0, "states_at_fermi_level_with_spin_orbit_per_eV_per_atom": 0.33, "dimensions_of_bonding": 3, "is_polar": true, "nearest_neighbours_Å": {"Ta–V": 2.56, "Ta–Ta": 2.61, "V–Sb": 2.83}, "neighbours": {"Ta1": "6 Ta (2 at 2.61, 2 at 3.11 and 2 at 3.18 Å), 4 Sb (2 at 2.86 and 2 at 2.90 Å) and 4 V (2 at 3.10 and 2 at 3.22 Å)", "Ta2": "4 V (1 at 2.56, 1 at 2.58 and 2 at 3.18 Å), 4 Sb (1 at 2.87, 1 at 2.92 and 2 at 2.93 Å) and 6 Ta (2 at 3.11, 2 at 3.16 and 2 at 3.18 Å)", "V": "8 Ta (2 at 2.56 to 2.58 and 6 at 3.10 to 3.22 Å), 4 Sb (1 at 2.83 and 3 at 2.88 Å) and 2 V at 3.22 Å", "Sb": "4 V (1 at 2.83 and 3 at 2.88 Å) and 8 Ta at 2.86 to 2.93 Å [icosahedron]"}, "lowest_mixture_of_other_formulas": [{"formula": "Ta3Sb", "space_group": "Pm-3n", "share_of_atoms": 0.667, "formation_energy_eV_per_atom": -0.164, "structure_is_from": "the Materials Project"}, {"formula": "V3Sb", "space_group": "Pm-3n", "share_of_atoms": 0.333, "formation_energy_eV_per_atom": -0.278, "structure_is_from": "the Materials Project"}], "energy_above_that_mixture_meV_per_atom": 34}, "notes_on_the_results": {"notes": ["No lower state came from starting with parallel or opposed spins."]}, "run_times": {"relaxation_and_ground_state": ["The learned potential PET-OMat, first guess at the structure, which DFT may not use (8 atoms): 9 s on 4 vCPUs (AMD EPYC).", "r²SCAN single point, 8 runs (8 atoms): from 12 s (240 k-points, light settings) to 56 s (240 k-points, spin-polarised, light settings) on 4 vCPUs, summing to 3.8 min.", "r²SCAN single point, 4 runs (16 atoms, spin-polarised, light settings): from 18 s (120 k-points) to 27 s (128 k-points) on 16 vCPUs (AMD EPYC), summing to 87 s.", "r²SCAN relaxation (8 atoms, 250 k-points, 5 steps): 10 s on 16 vCPUs (AMD EPYC).", "r²SCAN single point with band energies (8 atoms, 320 k-points, bands at 272 k-points): 13 s on 16 vCPUs (AMD EPYC).", "r²SCAN single point with density of states (8 atoms, 128 k-points, 1,024-point k-mesh for the density of states): 24 s on 4 vCPUs (AMD EPYC).", "r²SCAN+SOC single point with density of states (8 atoms, 128 k-points, 1,024-point k-mesh for the density of states): 23 s on 16 vCPUs (AMD EPYC).", "Together these used 53 vCPU-minutes."]}}